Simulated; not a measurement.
{"formula": "Zn2GeO4", "space_group": "Fd-3m", "property": "phonon spectrum", "method": {"name": "harmonic phonons by finite displacements in r²SCAN", "program": "The DFT code for the forces and phonopy 4.13 for the interpolation, with our own scripts for the force constants and sums", "known_error": "In our tests of r²SCAN on insulators without moments, the highest optical frequency at Γ, without any longitudinal shift, was typically 1.3% from the measured one (91 crystals) and the entropy at 298 K 1.2% (62), with nine in ten within about 6 and 4%, but one soft polar mode was 30% too low."}, "notes": ["The force constants are from frozen waves at 3 distinct wavevectors, on a superlattice that is at least 11 Å across.", "The LO–TO splitting is from Born charges and ε∞ found by perturbation theory with r²SCAN.", "The sums over the modes are given whether or not the crystal survives to each temperature, and leave out anharmonicity and thermal expansion.", "An instability between the calculated wavevectors could be missed, as could a weak one to a uniform strain.", "The Debye temperature is that of a Debye spectrum with the same mean frequency, and can lie far from the usual one, which rests on the sound waves.", "The dispersion's lines are in the reciprocal axes of the conventional cell, and run from Γ up to the wave that doubles the primitive cell. A point with * is interpolated, which is least sure for the lowest branches, and can make a real mode imaginary. At ζ = 0 the longitudinal modes have their shift for that direction.", "The remaining notes are on the crystal's structure and ground state.", "The gap of an oxide of Zn, Cd, In or tetravalent Sn in r²SCAN is often half the real one."], "caution": "The crystal's structure or ground state is in some doubt; see the notes after the results.", "structure": {"origin_choice": 2, "cell": {"a": 8.329}, "sites": [["Zn", "16c", 0, 0, 0], ["Ge", "8b", 0.375, 0.375, 0.375], ["O", "32e", 0.2514, 0.2514, 0.2514]], "relaxed_in": "r²SCAN", "starting_structure": "a calculated one from the Open Quantum Materials Database"}, "values": {"has_imaginary_modes": false, "highest_frequency_cm-1": 768, "optical_frequencies_at_gamma_cm-1": [104, 104, 104, 164, 164, 164, 170, 170, 196, 196, 196, 260, 260, 260, 278, 278, 278, 287, 287, 291, 359, 359, 359, 373, 373, 373, 481, 481, 481, 482, 482, 630, 630, 630, 635, 635, 635, 729, 753], "frequencies_at_zone_boundary_cm-1": {"L": [100, 100, 100, 101, 101, 137, 137, 166, 166, 181, 198, 215, 215, 219, 233, 252, 252, 283, 312, 312, 316, 321, 321, 346, 371, 371, 379, 379, 459, 459, 468, 469, 485, 485, 630, 630, 635, 635, 688, 702, 739, 768], "X": [111, 111, 120, 120, 144, 144, 153, 153, 173, 173, 195, 195, 220, 220, 247, 247, 265, 265, 282, 282, 328, 328, 365, 365, 375, 375, 415, 415, 436, 436, 462, 462, 486, 486, 622, 622, 642, 642, 714, 714, 743, 743]}, "dispersion_cm-1": {"(ζ, 0, 0)": {"ζ = 0": [0, 0, 0, 104, 104, 104, 164, 164, 164, 170, 170, 196, 196, 196, 260, 260, 278, 278, 278, 287, 287, 291, 309, 359, 359, 373, 373, 373, 431, 481, 481, 481, 482, 482, 630, 630, 630, 635, 635, 729, 753, 753], "ζ = 1/2*": [72, 72, 111, 111, 119, 127, 144, 163, 166, 166, 177, 193, 193, 232, 262, 262, 278, 279, 280, 284, 312, 312, 335, 355, 355, 372, 372, 394, 442, 459, 470, 481, 483, 483, 625, 625, 640, 640, 665, 730, 732, 762], "ζ = 1": [111, 111, 120, 120, 144, 144, 153, 153, 173, 173, 195, 195, 220, 220, 247, 247, 265, 265, 282, 282, 328, 328, 365, 365, 375, 375, 415, 415, 436, 436, 462, 462, 486, 486, 622, 622, 642, 642, 714, 714, 743, 743]}, "(ζ, ζ, 0)": {"ζ = 0": [0, 0, 0, 104, 104, 104, 164, 164, 164, 170, 170, 196, 196, 196, 260, 260, 278, 278, 278, 287, 287, 291, 309, 359, 359, 373, 373, 373, 431, 481, 481, 481, 482, 482, 630, 630, 630, 635, 635, 729, 753, 753], "ζ = 1/2*": [84, 104, 110, 115, 129, 135, 144, 152, 169, 175, 179, 194, 219, 229, 246, 255, 264, 277, 309, 310, 315, 316, 325, 349, 354, 367, 384, 402, 455, 459, 462, 475, 484, 485, 626, 628, 636, 637, 682, 726, 727, 763], "ζ = 1": [111, 111, 120, 120, 144, 144, 153, 153, 173, 173, 195, 195, 220, 220, 247, 247, 265, 265, 282, 282, 328, 328, 365, 365, 375, 375, 415, 415, 436, 436, 462, 462, 486, 486, 622, 622, 642, 642, 714, 714, 743, 743]}, "(ζ, ζ, ζ)": {"ζ = 0": [0, 0, 0, 104, 104, 104, 164, 164, 164, 170, 170, 196, 196, 196, 260, 260, 278, 278, 278, 287, 287, 291, 309, 359, 359, 373, 373, 373, 431, 481, 481, 481, 482, 482, 630, 630, 630, 635, 635, 729, 753, 753], "ζ = 1/4*": [55, 55, 102, 114, 114, 120, 148, 148, 161, 161, 180, 198, 216, 216, 252, 252, 280, 293, 293, 293, 293, 312, 312, 352, 352, 363, 383, 383, 445, 468, 468, 479, 486, 486, 630, 630, 635, 635, 650, 726, 739, 765], "ζ = 1/2": [100, 100, 100, 101, 101, 137, 137, 166, 166, 181, 198, 215, 215, 219, 233, 252, 252, 283, 312, 312, 316, 321, 321, 346, 371, 371, 379, 379, 459, 459, 468, 469, 485, 485, 630, 630, 635, 635, 688, 702, 739, 768]}}, "density_of_states": {"bin_width_cm-1": 40, "percent_of_modes": [0, 1, 8, 9, 9, 6, 8, 8, 8, 6, 3, 9, 5, 0, 0, 9, 1, 3, 4, 1]}, "mean_frequency_cm-1": 354, "mean_frequency_by_element_cm-1": {"Zn": 181, "Ge": 291, "O": 456}, "debye_temperature_of_the_mean_frequency_K": 679, "widest_gap_cm-1": 136, "branch_groups": [{"branches": 34, "range_cm-1": [0, 486], "kinetic_energy_percent": {"O": 50, "Zn": 35, "Ge": 15}}, {"branches": 8, "range_cm-1": [622, 768], "kinetic_energy_percent": {"O": 88, "Ge": 12}}], "zero_point_energy_meV_per_atom": 65.8, "vibrational_free_energy_meV_per_atom": {"50 K": 66, "100 K": 64, "200 K": 56, "298 K": 40, "600 K": -46, "1000 K": -215}, "vibrational_entropy_J_per_K_mol_atoms": {"50 K": 0.9, "100 K": 4.3, "200 K": 12.2, "298 K": 19.2, "600 K": 34.2, "1000 K": 46.3}, "isochoric_heat_capacity_J_per_K_mol_atoms": {"50 K": 2.5, "100 K": 7.8, "200 K": 15.3, "298 K": 19.2, "600 K": 23.2, "1000 K": 24.3}, "isochoric_specific_heat_at_298_K_J_per_g_K": 0.503, "mean_on_site_force_constant_N_per_m": {"Zn": 151, "Ge": 505, "O": 222}, "rms_displacement_along_one_axis_at_298_K_Å": {"Zn": 0.076, "Ge": 0.059, "O": 0.073}, "rms_displacement_along_one_axis_at_0_K_Å": {"Zn": 0.041, "Ge": 0.033, "O": 0.053}}, "measured": ["Measured on Zn2GeO4 (R-3): heat capacity 131.86 J/(mol K) (298.15 K).", "Measured on Zn2GeO4 (R-3): highest zone-centre phonon 802 cm⁻¹ (micro-Raman).", "Measured on Zn2GeO4 (R-3): standard entropy 145.1 J/(mol K) (298.15 K, third-law entropy from heat capacity measured from 0.5 to 400 K).", "Measured on Zn2GeO4 (R-3): standard entropy 145.12 J/(mol K) (298.15 K)."], "ground_state": {"method": "r²SCAN", "program": "dft", "energy_above_hull_meV_per_atom": 44, "magnetic_order": "none"}, "notes_on_the_results": {"notes": ["The optical frequencies at Γ are without the shift of the longitudinal modes, which takes none above the highest.", "The zone's boundary is listed only where a wave doubles the cell. The softest mode there has 49% of its kinetic energy on Zn, 34% on Ge and 17% on O, and moves the atoms mostly across the wavevector. Zn moves furthest.", "The remaining notes are on the crystal's structure and ground state.", "The crystal lies 44 meV per atom above another structure of this formula, one from Alexandria in space group P4_122.", "Another structure of this formula, a measured one (COD 9014631) in space group R-3, lies 36 meV per atom below the crystal."]}, "run_times": {"this_property": ["r²SCAN single point (14 atoms, 6×6×6 k-mesh): 9 s on 4 vCPUs (AMD EPYC).", "r²SCAN single point, 14 runs: from 10 s (14 atoms, 6×6×6 k-mesh) to 24 s (28 atoms, 108 k-points) on 16 vCPUs (AMD EPYC), summing to 4.2 min.", "r²SCAN DFPT permittivity and Born charges with their ground state (14 atoms, 5×5×5 k-mesh, further k-points of its own for the field's response): 19 s on 16 vCPUs (AMD EPYC).", "phonopy, phonon spectrum and thermal properties from given force constants (14 atoms): 3 s on 4 vCPUs (AMD EPYC).", "phonopy, phonon density of states from given force constants (14 atoms): 3 s on 4 vCPUs (AMD EPYC).", "phonopy, phonon dispersion from given force constants (14 atoms): 2 s on 4 vCPUs (AMD EPYC).", "Together these used 73 vCPU-minutes."]}}